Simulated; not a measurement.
{"formula": "(NH4)2MoS4", "space_group": "Pnma", "property": "electric field gradients and quadrupole couplings", "method": {"name": "r²SCAN+rVV10", "program": "dft", "known_error": "In our tests on 74 crystals, 83 quadrupole couplings of various elements lay typically 10% from the measured ones, and within 25% four times in five, though small ones can be far off."}, "notes": ["The gradients are for atoms at rest. Vzz is the tensor's principal value of largest size. A coupling is the size of eQVzz/h, for the isotope's tabulated quadrupole moment Q (Stone, IAEA, INDC(NDS)-0833, 2021). A site's number counts its element's sites in the structure's order.", "Our tests had no ²H, and no ¹⁴N in a molecule. Where water or a CH₃, NH₃ or NH₄ group turns, a measured coupling is an average, and can be far smaller."], "caution": "Some of these results are doubtful; see the notes after them.", "structure": {"cell": {"a": 9.54, "b": 6.984, "c": 12.017}, "sites": [["N", "4c", 0.0595, 0.25, 0.1563], ["N", "4c", 0.3283, 0.25, 0.8865], ["H", "4c", -0.0081, 0.25, 0.2222], ["H", "4c", 0.2235, 0.25, 0.8672], ["H", "4c", 0.3866, 0.25, 0.8143], ["H", "4c", 0.5034, 0.25, 0.417], ["H", "8d", 0.1227, 0.1308, 0.1593], ["H", "8d", 0.1485, 0.6301, 0.4326], ["Mo", "4c", 0.2411, 0.25, 0.5684], ["S", "4c", 0.2216, 0.25, 0.3885], ["S", "4c", 0.465, 0.25, 0.6166], ["S", "8d", 0.1383, 0.5036, 0.6359]], "relaxed_in": "r²SCAN+rVV10", "starting_structure": "a measured one from the Crystallography Open Database"}, "values": {"sites": {"N1": {"Vzz_1e21_V_per_m2": 0.26, "asymmetry": 0.87, "Vzz_axis": "towards a neighbouring H", "isotope": "14N", "quadrupole_coupling_size_MHz": 0.127, "highest_NQR_line_MHz": 0.123}, "N2": {"Vzz_1e21_V_per_m2": 0.25, "asymmetry": 0.1, "Vzz_axis": "towards a neighbouring H", "isotope": "14N", "quadrupole_coupling_size_MHz": 0.125, "highest_NQR_line_MHz": 0.097}, "H1": {"Vzz_1e21_V_per_m2": 3.22, "asymmetry": 0.0, "isotope": "2H", "quadrupole_coupling_size_MHz": 0.222, "highest_NQR_line_MHz": 0.167}, "H2": {"Vzz_1e21_V_per_m2": 3.09, "asymmetry": 0.01, "isotope": "2H", "quadrupole_coupling_size_MHz": 0.213, "highest_NQR_line_MHz": 0.16}, "H3": {"Vzz_1e21_V_per_m2": 2.94, "asymmetry": 0.0, "isotope": "2H", "quadrupole_coupling_size_MHz": 0.203, "highest_NQR_line_MHz": 0.152}, "H4": {"Vzz_1e21_V_per_m2": 2.93, "asymmetry": 0.0, "isotope": "2H", "quadrupole_coupling_size_MHz": 0.202, "highest_NQR_line_MHz": 0.152}, "H5": {"Vzz_1e21_V_per_m2": 3.01, "asymmetry": 0.02, "isotope": "2H", "quadrupole_coupling_size_MHz": 0.208, "highest_NQR_line_MHz": 0.157}, "H6": {"Vzz_1e21_V_per_m2": 3.02, "asymmetry": 0.01, "isotope": "2H", "quadrupole_coupling_size_MHz": 0.209, "highest_NQR_line_MHz": 0.157}, "Mo": {"Vzz_1e21_V_per_m2": -0.72, "asymmetry": 0.05, "isotope": "95Mo", "quadrupole_coupling_size_MHz": 0.384, "highest_NQR_line_MHz": 0.115}, "S1": {"Vzz_1e21_V_per_m2": 1.11, "asymmetry": 0.62, "isotope": "33S", "quadrupole_coupling_size_MHz": 1.87, "highest_NQR_line_MHz": 0.992}, "S2": {"Vzz_1e21_V_per_m2": 2.05, "asymmetry": 0.19, "isotope": "33S", "quadrupole_coupling_size_MHz": 3.43, "highest_NQR_line_MHz": 1.73}, "S3": {"Vzz_1e21_V_per_m2": -0.63, "asymmetry": 0.9, "isotope": "33S", "quadrupole_coupling_size_MHz": 1.06, "highest_NQR_line_MHz": 0.599}}}, "ground_state": {"method": "r²SCAN+rVV10", "program": "dft", "energy_above_hull_meV_per_atom": 22, "magnetic_order": "none"}, "notes_on_the_results": {"notes": ["By Löwdin's projections, N1's p orbital along the axis of Vzz holds 1.39 electrons, and the two across it 1.40 each on average; N2's p orbital along the axis of Vzz holds 1.39 electrons, and the two across it 1.40 each on average. These counts move charge from anions to cations, so they compare only between sites with like neighbours, and to about 0.03 electron. In our tests an imbalance of under 0.2 electron followed the gradient poorly.", "Where the asymmetry is near 1, Vzz's sign and axis say little.", "The remaining notes are on the crystal's structure and ground state.", "In our tests on crystals of molecules, so narrow a gap in r²SCAN+rVV10 was typically 25 to 40% narrower than HSE06's."]}, "run_times": {"this_property": ["r²SCAN+rVV10 single point with electric field gradients (60 atoms, 48 k-points): 20 s on 16 vCPUs (AMD EPYC).", "r²SCAN+rVV10 single point (60 atoms, 48 k-points): 19 s on 16 vCPUs (AMD EPYC).", "Together these used 10 vCPU-minutes."]}}